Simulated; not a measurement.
{"formula": "Ga3Sn", "space_group": "Fm-3m", "property": "relaxed structure and formation energy", "method": {"name": "r²SCAN", "program": "dft", "known_error": "On alloys and other crystals with few anions or none in our tests, it missed measured formation enthalpies by 0.05 eV per atom and volumes by 1.5% on average. Its competing phases and elements may have used any of our builds. Put on one zero, their energies agreed within 0.13 meV per atom in nine of ten, but about one magnetic run in fifty ended in another state."}, "notes": ["A learned potential took the relaxation's first steps, and DFT finished it. No distortion of lower symmetry was looked for, except any that an order of spins or orbitals brings, so the crystal may be unstable against one.", "The values with spin–orbit coupling rest on a further run, with no atom moved. All the others leave it out.", "The hull is built from a list of measured and predicted phases of these elements, in the same method. Most of those were relaxed by a learned potential and then loosely by DFT, which in a few left the potential's cell as it was.", "The states at the Fermi level are averaged over about 0.1 eV.", "A label such as Ga1 counts that element's sites, in the structure's order.", "The formation energy is relative to α-Ga and grey Sn.", "The relaxed crystal is itself among the listed phases, one from the Materials Project.", "r²SCAN puts grey tin, the reference for Sn, about 0.1 eV per atom too far below white tin, the metal (against the real difference in Mehl et al., arXiv:2010.07168). So a metal's formation energy can be about 0.1 eV too high for each Sn atom, as our fit to measured intermetallics also finds, with a wide scatter. That changes its energy above the hull only where elemental Sn is a competing phase."], "values": {"formation_energy_eV_per_atom": 0.22, "energy_above_hull_meV_per_atom": 220, "cohesive_energy_eV_per_atom": 2.72, "band_gap_eV": 0.0, "states_at_fermi_level_per_eV_per_atom": 0.45, "unenhanced_sommerfeld_coefficient_mJ_per_K2_per_mol_of_atoms": 1.07, "density_g_per_cm3": 6.57, "volume_Å3_per_atom": 20.71, "magnetic_order": "none", "formation_energy_with_spin_orbit_eV_per_atom": 0.223, "band_gap_with_spin_orbit_eV": 0.0, "states_at_fermi_level_with_spin_orbit_per_eV_per_atom": 0.46, "dimensions_of_bonding": 3, "is_polar": false, "nearest_neighbours_Å": {"Ga–Ga": 3.0, "Ga–Sn": 3.0}, "neighbours": {"Ga1": "8 Ga at 3.00 Å and 6 Sn at 3.46 Å", "Ga2": "4 Ga at 3.00 Å and 4 Sn at 3.00 Å", "Sn": "14 Ga (8 at 3.00 and 6 at 3.46 Å)"}, "lowest_mixture_of_other_formulas": [{"formula": "Ga", "share_of_atoms": 0.75}, {"formula": "Sn", "share_of_atoms": 0.25}], "energy_above_that_mixture_meV_per_atom": 220}, "structure": {"cell": {"a": 6.92}, "sites": [["Ga", "4a", 0, 0, 0], ["Ga", "8c", 0.25, 0.25, 0.25], ["Sn", "4b", 0.5, 0.5, 0.5]], "relaxed_in": "r²SCAN", "before_relaxation": {"source": "a calculated one from the Alexandria database", "space_group": "Fm-3m", "cell": {"a": 6.983}, "sites": [["Ga", "4a", 0, 0, 0], ["Ga", "8c", 0.25, 0.25, 0.25], ["Sn", "4b", 0.5, 0.5, 0.5]]}}, "notes_on_the_results": {"notes": ["Another structure of this formula, one from the Materials Project in space group I4/mmm, lies 21 meV per atom below the crystal. That structure has a formation energy of 0.200 eV per atom and 20.5 Å³ per atom, and is listed with 4 atoms in its primitive cell. On its own mesh of k-points, that structure's gap is zero in r²SCAN.", "No moments survive from a start with parallel spins."]}, "run_times": {"relaxation_and_ground_state": ["The learned potential PET-MAD, first guess at the structure, which DFT may not use (4 atoms): 9 s on 4 vCPUs (AMD EPYC).", "r²SCAN single point, 3 runs (4 atoms): from 5 s (7×7×7 k-mesh, light settings) to 7 s (7×7×7 k-mesh, spin-polarised, light settings) on 4 vCPUs (Intel Xeon), summing to 18 s.", "r²SCAN relaxation, 2 runs (4 atoms): 8 s (432 k-points, 4 steps) and 16 s (14×14×14 k-mesh, 5 steps) on 4 vCPUs (Intel Xeon).", "r²SCAN single point with band energies (4 atoms, 8×8×8 k-mesh, bands at 108 k-points): 9 s on 4 vCPUs (Intel Xeon).", "r²SCAN single point with density of states (4 atoms, 12×12×12 k-mesh): 12 s on 4 vCPUs (Intel Xeon).", "r²SCAN+SOC single point with density of states (4 atoms, 12×12×12 k-mesh): 11 s on 16 vCPUs (Intel Xeon).", "Together these used 7.7 vCPU-minutes."]}}